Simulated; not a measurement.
{"material": "amorphous Dy₀.₆Al₀.₄O₁.₅ on 4H-SiC", "family": "amorphous insulators on GaN and silicon carbide", "design": {"channel": "4H-SiC", "host": "Dy", "guest": "Al", "share": 0.4, "nitrogen": 0}, "what": "one periodic stack of amorphous Dy₀.₆Al₀.₄O₁.₅ and 4H-SiC(0001), with two interfaces", "formula": "Al16Dy24C120H24O72Si120", "method": "Quenched from the melt with the learned potential PET-MAD, and partly relaxed in r²SCAN (our DFT code) with the channel's inner planes held. The barriers use this stack's line-up, HSE06 edges for the channel, and dielectric-dependent PBE0 edges for the vibrating glass. The channel is two mirrored halves, whose backs are capped with hydrogen and face each other across a gap.", "check_against_measurements": {"summary": "Barriers for holes were compared with 18 photoemission values from three groups, mostly of simple oxides on GaN. A change of insulator within one group's values was 0.63 eV off, against 1.03 eV for predicting no change, but among the metal oxides alone it was hardly better than predicting no change. Barriers for electrons failed the same check (1.6 eV off, no better than no change), and oxynitrides, the interface's own dipole and the other properties are unchecked.", "properties": {"barrier for holes": {"bar": "missed, with an error in a change of 0.63 eV, where 0.5 was allowed and predicting no change gives 1.03", "least_change_taken_as_resolved": "0.65 eV"}}, "failed": {"barrier for electrons": "an error in a change of 1.63 eV, against a bar of 0.50 and 1.60 for predicting no change"}}, "known_limit": "Against 12 measured cases on GaN and SiC, ten of this method's conduction edges were within about 0.8 eV, as often high as low. MgO's was about 3 eV too low, and that of an oxide of Al and Ti 1.5 eV too high. So a change in the barrier for electrons between insulators was no better than predicting none. Where our DFT code holds a lanthanide's 4f shell in the core, it uses pslibrary's PAW files with an added f projector. That projector was set by agreement with VASP, so a repeat in VASP isn't wholly independent.", "caveats": ["The learned potential treated Dy as Y. DFT has Dy with its 4f shell in the core, so the edges leave out any 4f levels.", "By our own rule, a cell is partly crystallised if its cations' strongest Bragg peak is over half a perfect crystal's. Glassy ones have 0.15 to 0.4 of it, and some lie between.", "The hybrid's gaps of these glasses can miss those of real films by about 2 eV either way. Silica's is 9.9 eV against a measured 8.9 (Afanas'ev and Stesmans, 2000), and MgO's barriers on GaN are 2.3 eV for holes and 0.1 for electrons, against a measured 1.2 and 2.8 (Supardan and colleagues, 2019)."], "quench_ps": 13.8, "partly_crystallised": false, "strongest_bragg_peak_of_the_cations": 0.181, "barriers_ev": {"electrons": 0.51, "holes": 2.612}, "r2scan_gap_at_one_k_point_ev": 3.019, "largest_force_left_ev_angstrom": 0.049, "structure_from_learned_potential": {"lattice_angstrom": [[9.228, 5.328, 0.0], [-9.228, 5.328, 0.0], [0.0, 0.0, 45.256]], "sites_fractional": [["Si", 0.9951, 0.5009, 0.604], ["Si", 0.1641, 0.8353, 0.6051], ["Si", 0.995, 0.001, 0.6063], ["Si", 0.1624, 0.3329, 0.6071], ["Si", 0.3236, 0.6623, 0.6048], ["Si", 0.3256, 0.1655, 0.6052], ["Si", 0.4958, 0.4994, 0.607], ["Si", 0.6634, 0.8331, 0.6056], ["Si", 0.4956, 0.9953, 0.6046], ["Si", 0.6588, 0.3291, 0.6064], ["Si", 0.8287, 0.6689, 0.6058], ["Si", 0.8286, 0.1672, 0.6062], ["C", 0.1613, 0.6671, 0.5907], ["C", 0.3304, 0.0002, 0.5917], ["C", 0.1607, 0.1669, 0.5919], ["C", 0.3287, 0.4975, 0.5923], ["C", 0.4948, 0.8286, 0.5915], ["C", 0.4952, 0.3322, 0.5924], ["C", 0.6629, 0.6661, 0.5922], ["C", 0.8293, 0.0008, 0.5921], ["C", 0.662, 0.1651, 0.5917], ["C", 0.826, 0.4988, 0.5923], ["C", 0.9962, 0.8345, 0.5918], ["C", 0.9969, 0.3337, 0.5923], ["Si", 0.1659, 0.6669, 0.5494], ["Si", 0.3328, 0.0001, 0.5499], ["Si", 0.1655, 0.1669, 0.5501], ["Si", 0.3325, 0.4991, 0.5503], ["Si", 0.4993, 0.8323, 0.5498], ["Si", 0.4993, 0.3332, 0.5503], ["Si", 0.666, 0.6665, 0.5502], ["Si", 0.8327, 0.0002, 0.5502], ["Si", 0.666, 0.1665, 0.55], ["Si", 0.8317, 0.4997, 0.5501], ["Si", 0.9993, 0.8336, 0.55], ["Si", 0.9998, 0.3332, 0.5502], ["C", 0.1667, 0.5, 0.5361], ["C", 0.3333, 0.8333, 0.5361], ["C", 0.1667, 1.0, 0.5361], ["C", 0.3333, 0.3333, 0.5361], ["C", 0.5, 0.6667, 0.5361], ["C", 0.5, 0.1667, 0.5361], ["C", 0.6667, 0.5, 0.5361], ["C", 0.8333, 0.8333, 0.5361], ["C", 0.6667, 1.0, 0.5361], ["C", 0.8333, 0.3333, 0.5361], ["C", 0.0, 0.6667, 0.5361], ["C", 0.0, 0.1667, 0.5361], ["Si", 0.1667, 0.5, 0.4943], ["Si", 0.3333, 0.8333, 0.4943], ["Si", 0.1667, 1.0, 0.4943], ["Si", 0.3333, 0.3333, 0.4943], ["Si", 0.5, 0.6667, 0.4943], ["Si", 0.5, 0.1667, 0.4943], ["Si", 0.6667, 0.5, 0.4943], ["Si", 0.8333, 0.8333, 0.4943], ["Si", 0.6667, 1.0, 0.4943], ["Si", 0.8333, 0.3333, 0.4943], ["Si", 0.0, 0.6667, 0.4943], ["Si", 0.0, 0.1667, 0.4943], ["C", 0.1667, 0.6667, 0.4803], ["C", 0.3333, 0.0, 0.4803], ["C", 0.1667, 0.1667, 0.4803], ["C", 0.3333, 0.5, 0.4803], ["C", 0.5, 0.8333, 0.4803], ["C", 0.5, 0.3333, 0.4803], ["C", 0.6667, 0.6667, 0.4803], ["C", 0.8333, 0.0, 0.4803], ["C", 0.6667, 0.1667, 0.4803], ["C", 0.8333, 0.5, 0.4803], ["C", 0.0, 0.8333, 0.4803], ["C", 0.0, 0.3333, 0.4803], ["Si", 0.1667, 0.6667, 0.4386], ["Si", 0.3333, 0.0, 0.4386], ["Si", 0.1667, 0.1667, 0.4386], ["Si", 0.3333, 0.5, 0.4386], ["Si", 0.5, 0.8333, 0.4386], ["Si", 0.5, 0.3333, 0.4386], ["Si", 0.6667, 0.6667, 0.4386], ["Si", 0.8333, 0.0, 0.4386], ["Si", 0.6667, 0.1667, 0.4386], ["Si", 0.8333, 0.5, 0.4386], ["Si", 0.0, 0.8333, 0.4386], ["Si", 0.0, 0.3333, 0.4386], ["C", 1.0, 0.5, 0.4248], ["C", 0.1667, 0.8333, 0.4248], ["C", 0.0, 0.0, 0.4248], ["C", 0.1667, 0.3333, 0.4248], ["C", 0.3333, 0.6667, 0.4248], ["C", 0.3333, 0.1667, 0.4248], ["C", 0.5, 0.5, 0.4248], ["C", 0.6667, 0.8333, 0.4248], ["C", 0.5, 1.0, 0.4248], ["C", 0.6667, 0.3333, 0.4248], ["C", 0.8333, 0.6667, 0.4248], ["C", 0.8333, 0.1667, 0.4248], ["Si", 1.0, 0.5, 0.383], ["Si", 0.1667, 0.8333, 0.383], ["Si", 0.0, 0.0, 0.383], ["Si", 0.1667, 0.3333, 0.383], ["Si", 0.3333, 0.6667, 0.383], ["Si", 0.3333, 0.1667, 0.383], ["Si", 0.5, 0.5, 0.383], ["Si", 0.6667, 0.8333, 0.383], ["Si", 0.5, 1.0, 0.383], ["Si", 0.6667, 0.3333, 0.383], ["Si", 0.8333, 0.6667, 0.383], ["Si", 0.8333, 0.1667, 0.383], ["C", 0.1667, 0.6667, 0.3691], ["C", 0.3333, 0.0, 0.3691], ["C", 0.1667, 0.1667, 0.3691], ["C", 0.3333, 0.5, 0.3691], ["C", 0.5, 0.8333, 0.3691], ["C", 0.5, 0.3333, 0.3691], ["C", 0.6667, 0.6667, 0.3691], ["C", 0.8333, 0.0, 0.3691], ["C", 0.6667, 0.1667, 0.3691], ["C", 0.8333, 0.5, 0.3691], ["C", 0.0, 0.8333, 0.3691], ["C", 0.0, 0.3333, 0.3691], ["H", 0.1667, 0.6667, 0.3454], ["H", 0.3333, 0.0, 0.3454], ["H", 0.1667, 0.1667, 0.3454], ["H", 0.3333, 0.5, 0.3454], ["H", 0.5, 0.8333, 0.3454], ["H", 0.5, 0.3333, 0.3454], ["H", 0.6667, 0.6667, 0.3454], ["H", 0.8333, 0.0, 0.3454], ["H", 0.6667, 0.1667, 0.3454], ["H", 0.8333, 0.5, 0.3454], ["H", 0.0, 0.8333, 0.3454], ["H", 0.0, 0.3333, 0.3454], ["Si", 0.9987, 0.5018, 0.999], ["Si", 0.1709, 0.8356, 0.001], ["Si", 0.0039, 0.0067, 0.9985], ["Si", 0.1705, 0.3335, 0.001], ["Si", 0.3317, 0.667, 0.9999], ["Si", 0.3362, 0.167, 0.0017], ["Si", 0.5024, 0.5046, 0.9994], ["Si", 0.6684, 0.8361, 0.9986], ["Si", 0.5004, 0.0039, 0.0009], ["Si", 0.6675, 0.3374, 0.9997], ["Si", 0.8355, 0.6705, 0.9989], ["Si", 0.8344, 0.1723, 0.9995], ["C", 0.1656, 0.6666, 0.0137], ["C", 0.3351, 0.0014, 0.0152], ["C", 0.1693, 0.1681, 0.0146], ["C", 0.3353, 0.5021, 0.0142], ["C", 0.5005, 0.8352, 0.0129], ["C", 0.5011, 0.337, 0.0133], ["C", 0.6686, 0.6698, 0.0131], ["C", 0.8349, 0.0037, 0.0125], ["C", 0.6674, 0.1696, 0.0141], ["C", 0.8346, 0.5037, 0.0138], ["C", 0.0025, 0.8375, 0.0128], ["C", 0.0029, 0.3364, 0.013], ["Si", 0.166, 0.6661, 0.0556], ["Si", 0.3336, 0.0001, 0.0564], ["Si", 0.1668, 0.1666, 0.056], ["Si", 0.3338, 0.5004, 0.0557], ["Si", 0.5003, 0.8336, 0.0552], ["Si", 0.5004, 0.3344, 0.0555], ["Si", 0.667, 0.6672, 0.0552], ["Si", 0.8335, 0.0006, 0.0549], ["Si", 0.6669, 0.1672, 0.0556], ["Si", 0.8337, 0.5009, 0.0554], ["Si", 0.0001, 0.834, 0.0551], ["Si", 0.0003, 0.3339, 0.0553], ["C", 0.1667, 0.5, 0.0694], ["C", 0.3333, 0.8333, 0.0694], ["C", 0.1667, 1.0, 0.0694], ["C", 0.3333, 0.3333, 0.0694], ["C", 0.5, 0.6667, 0.0694], ["C", 0.5, 0.1667, 0.0694], ["C", 0.6667, 0.5, 0.0694], ["C", 0.8333, 0.8333, 0.0694], ["C", 0.6667, 1.0, 0.0694], ["C", 0.8333, 0.3333, 0.0694], ["C", 0.0, 0.6667, 0.0694], ["C", 0.0, 0.1667, 0.0694], ["Si", 0.1667, 0.5, 0.1113], ["Si", 0.3333, 0.8333, 0.1113], ["Si", 0.1667, 1.0, 0.1113], ["Si", 0.3333, 0.3333, 0.1113], ["Si", 0.5, 0.6667, 0.1113], ["Si", 0.5, 0.1667, 0.1113], ["Si", 0.6667, 0.5, 0.1113], ["Si", 0.8333, 0.8333, 0.1113], ["Si", 0.6667, 1.0, 0.1113], ["Si", 0.8333, 0.3333, 0.1113], ["Si", 0.0, 0.6667, 0.1113], ["Si", 0.0, 0.1667, 0.1113], ["C", 0.1667, 0.6667, 0.1252], ["C", 0.3333, 0.0, 0.1252], ["C", 0.1667, 0.1667, 0.1252], ["C", 0.3333, 0.5, 0.1252], ["C", 0.5, 0.8333, 0.1252], ["C", 0.5, 0.3333, 0.1252], ["C", 0.6667, 0.6667, 0.1252], ["C", 0.8333, 0.0, 0.1252], ["C", 0.6667, 0.1667, 0.1252], ["C", 0.8333, 0.5, 0.1252], ["C", 0.0, 0.8333, 0.1252], ["C", 0.0, 0.3333, 0.1252], ["Si", 0.1667, 0.6667, 0.1669], ["Si", 0.3333, 0.0, 0.1669], ["Si", 0.1667, 0.1667, 0.1669], ["Si", 0.3333, 0.5, 0.1669], ["Si", 0.5, 0.8333, 0.1669], ["Si", 0.5, 0.3333, 0.1669], ["Si", 0.6667, 0.6667, 0.1669], ["Si", 0.8333, 0.0, 0.1669], ["Si", 0.6667, 0.1667, 0.1669], ["Si", 0.8333, 0.5, 0.1669], ["Si", 0.0, 0.8333, 0.1669], ["Si", 0.0, 0.3333, 0.1669], ["C", 1.0, 0.5, 0.1807], ["C", 0.1667, 0.8333, 0.1807], ["C", 0.0, 0.0, 0.1807], ["C", 0.1667, 0.3333, 0.1807], ["C", 0.3333, 0.6667, 0.1807], ["C", 0.3333, 0.1667, 0.1807], ["C", 0.5, 0.5, 0.1807], ["C", 0.6667, 0.8333, 0.1807], ["C", 0.5, 1.0, 0.1807], ["C", 0.6667, 0.3333, 0.1807], ["C", 0.8333, 0.6667, 0.1807], ["C", 0.8333, 0.1667, 0.1807], ["Si", 1.0, 0.5, 0.2225], ["Si", 0.1667, 0.8333, 0.2225], ["Si", 0.0, 0.0, 0.2225], ["Si", 0.1667, 0.3333, 0.2225], ["Si", 0.3333, 0.6667, 0.2225], ["Si", 0.3333, 0.1667, 0.2225], ["Si", 0.5, 0.5, 0.2225], ["Si", 0.6667, 0.8333, 0.2225], ["Si", 0.5, 1.0, 0.2225], ["Si", 0.6667, 0.3333, 0.2225], ["Si", 0.8333, 0.6667, 0.2225], ["Si", 0.8333, 0.1667, 0.2225], ["C", 0.1667, 0.6667, 0.2365], ["C", 0.3333, 0.0, 0.2365], ["C", 0.1667, 0.1667, 0.2365], ["C", 0.3333, 0.5, 0.2365], ["C", 0.5, 0.8333, 0.2365], ["C", 0.5, 0.3333, 0.2365], ["C", 0.6667, 0.6667, 0.2365], ["C", 0.8333, 0.0, 0.2365], ["C", 0.6667, 0.1667, 0.2365], ["C", 0.8333, 0.5, 0.2365], ["C", 0.0, 0.8333, 0.2365], ["C", 0.0, 0.3333, 0.2365], ["H", 0.1667, 0.6667, 0.2601], ["H", 0.3333, 0.0, 0.2601], ["H", 0.1667, 0.1667, 0.2601], ["H", 0.3333, 0.5, 0.2601], ["H", 0.5, 0.8333, 0.2601], ["H", 0.5, 0.3333, 0.2601], ["H", 0.6667, 0.6667, 0.2601], ["H", 0.8333, 0.0, 0.2601], ["H", 0.6667, 0.1667, 0.2601], ["H", 0.8333, 0.5, 0.2601], ["H", 0.0, 0.8333, 0.2601], ["H", 0.0, 0.3333, 0.2601], ["O", 0.7286, 0.8492, 0.8414], ["Dy", 0.9637, 0.489, 0.8741], ["O", 0.6558, 0.8488, 0.9025], ["O", 0.6284, 0.4683, 0.7315], ["O", 0.1501, 0.6361, 0.9016], ["Dy", 0.2472, 0.1179, 0.8801], ["O", 0.4762, 0.7713, 0.7445], ["O", 0.1913, 0.8399, 0.9648], ["O", 0.4994, 0.5013, 0.6427], ["Dy", 0.0165, 0.7076, 0.931], ["O", 0.8496, 0.2087, 0.7482], ["O", 0.0431, 0.9531, 0.703], ["Dy", 0.9305, 0.8164, 0.8537], ["O", 0.0755, 0.1758, 0.7857], ["Al", 0.3277, 0.6139, 0.7306], ["O", 0.5778, 0.4737, 0.8949], ["O", 0.1463, 0.566, 0.7339], ["Al", 0.1874, 0.1548, 0.9447], ["Al", 0.3323, 0.9914, 0.944], ["O", 0.3535, 0.4716, 0.7464], ["O", 0.1575, 0.3325, 0.6438], ["O", 0.6423, 0.7027, 0.7017], ["Dy", 0.1569, 0.8406, 0.7215], ["O", 0.1961, 0.9997, 0.9214], ["Al", 0.7549, 0.2589, 0.6651], ["O", 0.7057, 0.3452, 0.8584], ["O", 0.6202, 0.038, 0.8639], ["Dy", 0.1054, 0.3624, 0.7609], ["O", 0.9683, 0.7247, 0.7511], ["Dy", 0.2953, 0.0011, 0.8042], ["O", 0.6706, 0.84, 0.9624], ["O", 0.8392, 0.68, 0.9627], ["Dy", 0.5842, 0.0032, 0.7297], ["O", 0.5179, 0.6181, 0.8028], ["Al", 0.6525, 0.3412, 0.898], ["O", 0.3502, 0.5846, 0.6929], ["O", 0.1935, 0.331, 0.9642], ["Dy", 0.4927, 0.478, 0.6886], ["O", 0.7193, 0.1697, 0.8089], ["O", 0.0589, 0.0571, 0.8548], ["O", 0.1557, 0.828, 0.6415], ["Dy", 0.8577, 0.5103, 0.7286], ["O", 0.7653, 0.6302, 0.8202], ["Al", 0.8194, 0.349, 0.9442], ["O", 0.0552, 0.8872, 0.806], ["Dy", 0.0019, 0.6546, 0.7974], ["O", 0.0082, 0.6549, 0.6924], ["Dy", 0.0025, 0.9627, 0.766], ["Dy", 0.6025, 0.655, 0.7501], ["Al", 0.3309, 0.5015, 0.949], ["O", 0.0109, 0.6586, 0.8454], ["O", 0.4954, 0.5153, 0.9625], ["O", 0.8272, 0.1804, 0.6421], ["Dy", 0.0966, 0.2519, 0.8315], ["O", 0.9818, 0.4957, 0.9625], ["O", 0.4215, 0.7437, 0.8622], ["Al", 0.9996, 0.6766, 0.6552], ["O", 0.3368, 0.3613, 0.8567], ["O", 0.476, 0.1826, 0.8956], ["Dy", 0.4786, 0.7977, 0.6687], ["O", 0.3206, 0.6468, 0.964], ["O", 0.8278, 0.19, 0.9633], ["O", 0.3311, 0.149, 0.965], ["O", 0.8613, 0.4395, 0.7742], ["O", 0.6729, 0.3413, 0.9641], ["Al", 0.6154, 0.8673, 0.8664], ["Al", 0.7481, 0.2498, 0.7753], ["O", 0.3774, 0.5699, 0.9115], ["Dy", 0.829, 0.8608, 0.6773], ["O", 0.6282, 0.1616, 0.6931], ["O", 0.3117, 0.1598, 0.6412], ["O", 0.8446, 0.6809, 0.6429], ["O", 0.2541, 0.7835, 0.7955], ["O", 0.8345, 0.4819, 0.9138], ["Al", 0.6997, 0.7466, 0.8098], ["O", 0.9328, 0.2851, 0.8544], ["Al", 0.3364, 0.7117, 0.8987], ["O", 0.89, 0.7614, 0.9004], ["Al", 0.7461, 0.2057, 0.8456], ["O", 0.0239, 0.0332, 0.9629], ["O", 0.4915, 0.9813, 0.6406], ["Dy", 0.5573, 0.4224, 0.832], ["O", 0.3779, 0.9022, 0.701], ["Dy", 0.1251, 0.4756, 0.6756], ["O", 0.4886, 0.0081, 0.9642], ["O", 0.1586, 0.4614, 0.8058], ["Al", 0.8905, 0.1991, 0.7108], ["Al", 0.3938, 0.4282, 0.8932], ["O", 0.0791, 0.272, 0.7074], ["O", 0.7248, 0.2235, 0.9141], ["Dy", 0.6912, 0.6859, 0.9272], ["Dy", 0.6584, 0.0096, 0.9337], ["O", 0.4093, 0.9037, 0.9106], ["O", 0.5772, 0.1689, 0.7567], ["O", 0.9938, 0.5168, 0.6406], ["O", 0.2426, 0.0289, 0.7556], ["Dy", 0.153, 0.1578, 0.6756], ["O", 0.2656, 0.2809, 0.9145], ["O", 0.665, 0.8343, 0.6419], ["O", 0.7757, 0.0152, 0.7022], ["O", 0.4381, 0.2607, 0.8002], ["Dy", 0.4284, 0.0962, 0.6719], ["Dy", 0.4302, 0.2593, 0.7505], ["O", 0.7682, 0.8342, 0.7761], ["O", 0.9909, 0.0046, 0.6425], ["O", 0.3296, 0.9994, 0.8525], ["O", 0.8914, 0.3526, 0.6926], ["Dy", 0.3427, 0.6632, 0.8149], ["Al", 0.4598, 0.0257, 0.8789], ["O", 0.3671, 0.2385, 0.7], ["O", 0.6532, 0.3145, 0.6432], ["O", 0.3052, 0.6552, 0.6407]]}, "structure_after_r2scan": {"lattice_angstrom": [[9.228, 5.328, 0.0], [-9.228, 5.328, 0.0], [0.0, 0.0, 45.256]], "sites_fractional": [["Si", 0.9975, 0.5, 0.604], ["Si", 0.1663, 0.835, 0.6052], ["Si", 0.9974, 0.0005, 0.6062], ["Si", 0.1647, 0.332, 0.607], ["Si", 0.3254, 0.6615, 0.605], ["Si", 0.3288, 0.1661, 0.6055], ["Si", 0.4986, 0.5002, 0.6063], ["Si", 0.6663, 0.8326, 0.6055], ["Si", 0.4984, 0.9943, 0.6049], ["Si", 0.6613, 0.3293, 0.6066], ["Si", 0.8313, 0.6681, 0.6055], ["Si", 0.8306, 0.1672, 0.6062], ["C", 0.1634, 0.667, 0.5908], ["C", 0.333, 0.0002, 0.592], ["C", 0.1634, 0.1664, 0.592], ["C", 0.3305, 0.4974, 0.5922], ["C", 0.4968, 0.8279, 0.5916], ["C", 0.4977, 0.3325, 0.5925], ["C", 0.6658, 0.6663, 0.5919], ["C", 0.8315, 0.0009, 0.5922], ["C", 0.6637, 0.1648, 0.5919], ["C", 0.8285, 0.4983, 0.5924], ["C", 0.9986, 0.8343, 0.5918], ["C", 0.999, 0.3333, 0.5923], ["Si", 0.1662, 0.6669, 0.5496], ["Si", 0.3332, 1.0, 0.5501], ["Si", 0.1659, 0.1668, 0.5502], ["Si", 0.3326, 0.4991, 0.5503], ["Si", 0.4995, 0.832, 0.5499], ["Si", 0.4997, 0.3331, 0.5504], ["Si", 0.6666, 0.6666, 0.5501], ["Si", 0.8331, 0.0003, 0.5503], ["Si", 0.6661, 0.1664, 0.5501], ["Si", 0.8319, 0.4995, 0.5501], ["Si", 0.9997, 0.8337, 0.5501], ["Si", 0.0002, 0.3332, 0.5502], ["C", 0.1667, 0.5, 0.5361], ["C", 0.3333, 0.8333, 0.5361], ["C", 0.1667, 1.0, 0.5361], ["C", 0.3333, 0.3333, 0.5361], ["C", 0.5, 0.6667, 0.5361], ["C", 0.5, 0.1667, 0.5361], ["C", 0.6667, 0.5, 0.5361], ["C", 0.8333, 0.8333, 0.5361], ["C", 0.6667, 1.0, 0.5361], ["C", 0.8333, 0.3333, 0.5361], ["C", 0.0, 0.6667, 0.5361], ["C", 0.0, 0.1667, 0.5361], ["Si", 0.1667, 0.5, 0.4943], ["Si", 0.3333, 0.8333, 0.4943], ["Si", 0.1667, 1.0, 0.4943], ["Si", 0.3333, 0.3333, 0.4943], ["Si", 0.5, 0.6667, 0.4943], ["Si", 0.5, 0.1667, 0.4943], ["Si", 0.6667, 0.5, 0.4943], ["Si", 0.8333, 0.8333, 0.4943], ["Si", 0.6667, 1.0, 0.4943], ["Si", 0.8333, 0.3333, 0.4943], ["Si", 0.0, 0.6667, 0.4943], ["Si", 0.0, 0.1667, 0.4943], ["C", 0.1667, 0.6667, 0.4803], ["C", 0.3333, 0.0, 0.4803], ["C", 0.1667, 0.1667, 0.4803], ["C", 0.3333, 0.5, 0.4803], ["C", 0.5, 0.8333, 0.4803], ["C", 0.5, 0.3333, 0.4803], ["C", 0.6667, 0.6667, 0.4803], ["C", 0.8333, 0.0, 0.4803], ["C", 0.6667, 0.1667, 0.4803], ["C", 0.8333, 0.5, 0.4803], ["C", 0.0, 0.8333, 0.4803], ["C", 0.0, 0.3333, 0.4803], ["Si", 0.1667, 0.6667, 0.4386], ["Si", 0.3333, 0.0, 0.4386], ["Si", 0.1667, 0.1667, 0.4386], ["Si", 0.3333, 0.5, 0.4386], ["Si", 0.5, 0.8333, 0.4386], ["Si", 0.5, 0.3333, 0.4386], ["Si", 0.6667, 0.6667, 0.4386], ["Si", 0.8333, 0.0, 0.4386], ["Si", 0.6667, 0.1667, 0.4386], ["Si", 0.8333, 0.5, 0.4386], ["Si", 0.0, 0.8333, 0.4386], ["Si", 0.0, 0.3333, 0.4386], ["C", 1.0, 0.5, 0.4248], ["C", 0.1667, 0.8333, 0.4248], ["C", 0.0, 0.0, 0.4248], ["C", 0.1667, 0.3333, 0.4248], ["C", 0.3333, 0.6667, 0.4248], ["C", 0.3333, 0.1667, 0.4248], ["C", 0.5, 0.5, 0.4248], ["C", 0.6667, 0.8333, 0.4248], ["C", 0.5, 1.0, 0.4248], ["C", 0.6667, 0.3333, 0.4248], ["C", 0.8333, 0.6667, 0.4248], ["C", 0.8333, 0.1667, 0.4248], ["Si", 1.0, 0.5, 0.383], ["Si", 0.1667, 0.8333, 0.383], ["Si", 0.0, 0.0, 0.383], ["Si", 0.1667, 0.3333, 0.383], ["Si", 0.3333, 0.6667, 0.383], ["Si", 0.3333, 0.1667, 0.383], ["Si", 0.5, 0.5, 0.383], ["Si", 0.6667, 0.8333, 0.383], ["Si", 0.5, 1.0, 0.383], ["Si", 0.6667, 0.3333, 0.383], ["Si", 0.8333, 0.6667, 0.383], ["Si", 0.8333, 0.1667, 0.383], ["C", 0.1667, 0.6667, 0.3691], ["C", 0.3333, 0.0, 0.3691], ["C", 0.1667, 0.1667, 0.3691], ["C", 0.3333, 0.5, 0.3691], ["C", 0.5, 0.8333, 0.3691], ["C", 0.5, 0.3333, 0.3691], ["C", 0.6667, 0.6667, 0.3691], ["C", 0.8333, 0.0, 0.3691], ["C", 0.6667, 0.1667, 0.3691], ["C", 0.8333, 0.5, 0.3691], ["C", 0.0, 0.8333, 0.3691], ["C", 0.0, 0.3333, 0.3691], ["H", 0.1667, 0.6667, 0.3454], ["H", 0.3333, 0.0, 0.3454], ["H", 0.1667, 0.1667, 0.3454], ["H", 0.3333, 0.5, 0.3454], ["H", 0.5, 0.8333, 0.3454], ["H", 0.5, 0.3333, 0.3454], ["H", 0.6667, 0.6667, 0.3454], ["H", 0.8333, 0.0, 0.3454], ["H", 0.6667, 0.1667, 0.3454], ["H", 0.8333, 0.5, 0.3454], ["H", 0.0, 0.8333, 0.3454], ["H", 0.0, 0.3333, 0.3454], ["Si", 0.9987, 0.4987, 0.9991], ["Si", 0.1702, 0.833, 0.0014], ["Si", 0.0045, 0.0049, 0.9985], ["Si", 0.1711, 0.3321, 0.0008], ["Si", 0.3323, 0.6654, 0.9997], ["Si", 0.3365, 0.1659, 0.002], ["Si", 0.5038, 0.5029, 0.9995], ["Si", 0.6696, 0.8338, 0.9986], ["Si", 0.5009, 0.0019, 0.0008], ["Si", 0.6683, 0.3351, 0.9996], ["Si", 0.837, 0.6685, 0.9989], ["Si", 0.8343, 0.169, 0.9994], ["C", 0.1659, 0.6644, 0.0137], ["C", 0.3354, 0.9999, 0.0151], ["C", 0.1698, 0.167, 0.0146], ["C", 0.336, 0.5007, 0.0141], ["C", 0.5013, 0.8336, 0.0127], ["C", 0.502, 0.3354, 0.0133], ["C", 0.6699, 0.6681, 0.013], ["C", 0.8356, 0.0017, 0.0125], ["C", 0.6677, 0.1676, 0.014], ["C", 0.8349, 0.5016, 0.0138], ["C", 0.0029, 0.8361, 0.0129], ["C", 0.0033, 0.3339, 0.0129], ["Si", 0.1659, 0.6656, 0.0555], ["Si", 0.3337, 0.9998, 0.0563], ["Si", 0.1668, 0.1665, 0.0559], ["Si", 0.3339, 0.5001, 0.0556], ["Si", 0.5003, 0.8333, 0.0551], ["Si", 0.5006, 0.3341, 0.0555], ["Si", 0.6672, 0.6668, 0.0551], ["Si", 0.8336, 0.0002, 0.0549], ["Si", 0.6668, 0.1666, 0.0555], ["Si", 0.8337, 0.5005, 0.0553], ["Si", 0.0001, 0.8338, 0.0551], ["Si", 0.0005, 0.3335, 0.0552], ["C", 0.1667, 0.5, 0.0694], ["C", 0.3333, 0.8333, 0.0694], ["C", 0.1667, 1.0, 0.0694], ["C", 0.3333, 0.3333, 0.0694], ["C", 0.5, 0.6667, 0.0694], ["C", 0.5, 0.1667, 0.0694], ["C", 0.6667, 0.5, 0.0694], ["C", 0.8333, 0.8333, 0.0694], ["C", 0.6667, 1.0, 0.0694], ["C", 0.8333, 0.3333, 0.0694], ["C", 0.0, 0.6667, 0.0694], ["C", 0.0, 0.1667, 0.0694], ["Si", 0.1667, 0.5, 0.1113], ["Si", 0.3333, 0.8333, 0.1113], ["Si", 0.1667, 1.0, 0.1113], ["Si", 0.3333, 0.3333, 0.1113], ["Si", 0.5, 0.6667, 0.1113], ["Si", 0.5, 0.1667, 0.1113], ["Si", 0.6667, 0.5, 0.1113], ["Si", 0.8333, 0.8333, 0.1113], ["Si", 0.6667, 1.0, 0.1113], ["Si", 0.8333, 0.3333, 0.1113], ["Si", 0.0, 0.6667, 0.1113], ["Si", 0.0, 0.1667, 0.1113], ["C", 0.1667, 0.6667, 0.1252], ["C", 0.3333, 0.0, 0.1252], ["C", 0.1667, 0.1667, 0.1252], ["C", 0.3333, 0.5, 0.1252], ["C", 0.5, 0.8333, 0.1252], ["C", 0.5, 0.3333, 0.1252], ["C", 0.6667, 0.6667, 0.1252], ["C", 0.8333, 0.0, 0.1252], ["C", 0.6667, 0.1667, 0.1252], ["C", 0.8333, 0.5, 0.1252], ["C", 0.0, 0.8333, 0.1252], ["C", 0.0, 0.3333, 0.1252], ["Si", 0.1667, 0.6667, 0.1669], ["Si", 0.3333, 0.0, 0.1669], ["Si", 0.1667, 0.1667, 0.1669], ["Si", 0.3333, 0.5, 0.1669], ["Si", 0.5, 0.8333, 0.1669], ["Si", 0.5, 0.3333, 0.1669], ["Si", 0.6667, 0.6667, 0.1669], ["Si", 0.8333, 0.0, 0.1669], ["Si", 0.6667, 0.1667, 0.1669], ["Si", 0.8333, 0.5, 0.1669], ["Si", 0.0, 0.8333, 0.1669], ["Si", 0.0, 0.3333, 0.1669], ["C", 1.0, 0.5, 0.1807], ["C", 0.1667, 0.8333, 0.1807], ["C", 0.0, 0.0, 0.1807], ["C", 0.1667, 0.3333, 0.1807], ["C", 0.3333, 0.6667, 0.1807], ["C", 0.3333, 0.1667, 0.1807], ["C", 0.5, 0.5, 0.1807], ["C", 0.6667, 0.8333, 0.1807], ["C", 0.5, 1.0, 0.1807], ["C", 0.6667, 0.3333, 0.1807], ["C", 0.8333, 0.6667, 0.1807], ["C", 0.8333, 0.1667, 0.1807], ["Si", 1.0, 0.5, 0.2225], ["Si", 0.1667, 0.8333, 0.2225], ["Si", 0.0, 0.0, 0.2225], ["Si", 0.1667, 0.3333, 0.2225], ["Si", 0.3333, 0.6667, 0.2225], ["Si", 0.3333, 0.1667, 0.2225], ["Si", 0.5, 0.5, 0.2225], ["Si", 0.6667, 0.8333, 0.2225], ["Si", 0.5, 1.0, 0.2225], ["Si", 0.6667, 0.3333, 0.2225], ["Si", 0.8333, 0.6667, 0.2225], ["Si", 0.8333, 0.1667, 0.2225], ["C", 0.1667, 0.6667, 0.2365], ["C", 0.3333, 0.0, 0.2365], ["C", 0.1667, 0.1667, 0.2365], ["C", 0.3333, 0.5, 0.2365], ["C", 0.5, 0.8333, 0.2365], ["C", 0.5, 0.3333, 0.2365], ["C", 0.6667, 0.6667, 0.2365], ["C", 0.8333, 0.0, 0.2365], ["C", 0.6667, 0.1667, 0.2365], ["C", 0.8333, 0.5, 0.2365], ["C", 0.0, 0.8333, 0.2365], ["C", 0.0, 0.3333, 0.2365], ["H", 0.1667, 0.6667, 0.2601], ["H", 0.3333, 0.0, 0.2601], ["H", 0.1667, 0.1667, 0.2601], ["H", 0.3333, 0.5, 0.2601], ["H", 0.5, 0.8333, 0.2601], ["H", 0.5, 0.3333, 0.2601], ["H", 0.6667, 0.6667, 0.2601], ["H", 0.8333, 0.0, 0.2601], ["H", 0.6667, 0.1667, 0.2601], ["H", 0.8333, 0.5, 0.2601], ["H", 0.0, 0.8333, 0.2601], ["H", 0.0, 0.3333, 0.2601], ["O", 0.733, 0.8294, 0.8412], ["Dy", 0.9696, 0.4747, 0.8744], ["O", 0.6634, 0.8396, 0.9022], ["O", 0.6289, 0.4543, 0.7321], ["O", 0.1552, 0.6246, 0.9015], ["Dy", 0.252, 0.1064, 0.8798], ["O", 0.4824, 0.7611, 0.7424], ["O", 0.1895, 0.8356, 0.9652], ["O", 0.5036, 0.5057, 0.6419], ["Dy", 0.0203, 0.6958, 0.9311], ["O", 0.8439, 0.1815, 0.7472], ["O", 0.0481, 0.9451, 0.7034], ["Dy", 0.9364, 0.8006, 0.8533], ["O", 0.0782, 0.1656, 0.7846], ["Al", 0.3295, 0.6023, 0.7299], ["O", 0.5812, 0.4631, 0.8949], ["O", 0.1496, 0.5614, 0.7314], ["Al", 0.1876, 0.1522, 0.9446], ["Al", 0.3293, 0.99, 0.9461], ["O", 0.3468, 0.4642, 0.749], ["O", 0.1598, 0.3288, 0.6439], ["O", 0.6502, 0.6876, 0.7012], ["Dy", 0.1592, 0.8251, 0.7219], ["O", 0.2005, 0.9935, 0.9214], ["Al", 0.7519, 0.2526, 0.6652], ["O", 0.713, 0.334, 0.8578], ["O", 0.6259, 0.0249, 0.8628], ["Dy", 0.0992, 0.3539, 0.7609], ["O", 0.9724, 0.7096, 0.7516], ["Dy", 0.2971, 0.985, 0.8042], ["O", 0.6729, 0.8352, 0.9623], ["O", 0.8441, 0.676, 0.9626], ["Dy", 0.5881, 0.9952, 0.7287], ["O", 0.5239, 0.5966, 0.8032], ["Al", 0.6574, 0.3315, 0.8972], ["O", 0.3555, 0.5677, 0.6928], ["O", 0.1968, 0.3295, 0.9639], ["Dy", 0.5007, 0.4662, 0.6867], ["O", 0.7299, 0.1599, 0.8083], ["O", 0.0661, 0.042, 0.8531], ["O", 0.1583, 0.8272, 0.6419], ["Dy", 0.8589, 0.4998, 0.728], ["O", 0.7738, 0.6129, 0.8195], ["Al", 0.8189, 0.3396, 0.9444], ["O", 0.0601, 0.8711, 0.8052], ["Dy", 0.0113, 0.6389, 0.7973], ["O", 0.0042, 0.6478, 0.6922], ["Dy", 0.0067, 0.9495, 0.7655], ["Dy", 0.6024, 0.6409, 0.7495], ["Al", 0.3353, 0.5011, 0.9492], ["O", 0.0172, 0.6439, 0.8454], ["O", 0.4983, 0.5129, 0.9626], ["O", 0.8287, 0.1795, 0.6421], ["Dy", 0.1014, 0.2382, 0.8307], ["O", 0.9816, 0.4894, 0.9626], ["O", 0.4278, 0.7276, 0.8614], ["Al", 0.0025, 0.6732, 0.6551], ["O", 0.3398, 0.3496, 0.8565], ["O", 0.4818, 0.1733, 0.8936], ["Dy", 0.483, 0.7864, 0.6689], ["O", 0.3224, 0.6448, 0.9638], ["O", 0.8261, 0.1822, 0.9632], ["O", 0.3303, 0.1471, 0.9653], ["O", 0.8824, 0.4222, 0.772], ["O", 0.6741, 0.3368, 0.964], ["Al", 0.622, 0.8539, 0.8659], ["Al", 0.7539, 0.2343, 0.7743], ["O", 0.3806, 0.5601, 0.9113], ["Dy", 0.8337, 0.8522, 0.6766], ["O", 0.6234, 0.1538, 0.6928], ["O", 0.3175, 0.1609, 0.6416], ["O", 0.848, 0.6785, 0.6427], ["O", 0.2613, 0.7686, 0.795], ["O", 0.8387, 0.4729, 0.9134], ["Al", 0.706, 0.7273, 0.8094], ["O", 0.9389, 0.2707, 0.8544], ["Al", 0.3415, 0.7016, 0.8976], ["O", 0.8964, 0.7507, 0.9002], ["Al", 0.7531, 0.1941, 0.8452], ["O", 0.0253, 0.0308, 0.9628], ["O", 0.4959, 0.9764, 0.6409], ["Dy", 0.5592, 0.4097, 0.8318], ["O", 0.379, 0.8887, 0.7007], ["Dy", 0.1273, 0.4691, 0.6755], ["O", 0.4878, 0.0039, 0.9638], ["O", 0.1578, 0.4502, 0.8062], ["Al", 0.8903, 0.1864, 0.7096], ["Al", 0.3969, 0.4177, 0.8931], ["O", 0.0788, 0.2645, 0.707], ["O", 0.7271, 0.2146, 0.914], ["Dy", 0.697, 0.6782, 0.9272], ["Dy", 0.6561, 0.9978, 0.9334], ["O", 0.4194, 0.891, 0.909], ["O", 0.5814, 0.1593, 0.7568], ["O", 0.9978, 0.5145, 0.6408], ["O", 0.2459, 0.0125, 0.7556], ["Dy", 0.155, 0.1524, 0.6758], ["O", 0.2656, 0.27, 0.9137], ["O", 0.6691, 0.8307, 0.6419], ["O", 0.7729, 0.0039, 0.7001], ["O", 0.4389, 0.2446, 0.8006], ["Dy", 0.4201, 0.0784, 0.6719], ["Dy", 0.4311, 0.2447, 0.7506], ["O", 0.7718, 0.8148, 0.7756], ["O", 0.9946, 0.002, 0.6425], ["O", 0.3309, 0.9824, 0.8525], ["O", 0.8892, 0.3424, 0.693], ["Dy", 0.3495, 0.6463, 0.8143], ["Al", 0.466, 0.0141, 0.8782], ["O", 0.3673, 0.2288, 0.7005], ["O", 0.6561, 0.3155, 0.6436], ["O", 0.3072, 0.6523, 0.6412]]}, "definitions": "The barrier for holes is the channel's valence edge less the insulator's, and that for electrons is the insulator's conduction edge less the channel's. By our own rule, the glass's valence edge passes over one filled level for every 20 anions, which in oxides usually puts it 0.2 to 0.7 eV under the highest, and with nitrogen can put it further. Its conduction edge passes over up to as many empty levels that are spread over fewer than ten atoms.", "run_times": ["r²SCAN and HSE06 on the channel's crystal in our DFT code (8 atoms): 8 s on 16 vCPUs (Intel Xeon).", "melt, quench and vibrations of the glass with PET-MAD, 6 runs (105 atoms): 849 to 992 s each on 4 vCPUs (Intel Xeon).", "r²SCAN relaxation of the glass in our DFT code, 6 runs (105 atoms): 105 to 225 s each on 16 vCPUs (AMD EPYC).", "levels of the glass in our DFT code, once with HSE06 and twice with dielectric-dependent PBE0, 6 runs (105 atoms): 198 to 584 s each on 16 vCPUs (AMD EPYC, Intel Xeon).", "melt and quench of the insulator on the channel with PET-MAD, 10 runs (280 atoms): 1,098 to 1,620 s each on 16 vCPUs (AMD EPYC).", "r²SCAN relaxation of the stack in our DFT code, 10 runs (376 atoms): 215 to 518 s each on 16 vCPUs (Intel Xeon)."]}